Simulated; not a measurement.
{"formula": "Na2MoO4", "space_group": "Fd-3m", "property": "infrared spectrum", "method": {"name": "r²SCAN, from the harmonic vibrations at Γ and the Born charges", "program": "dft", "known_error": "In our tests of r²SCAN on 200 measured infrared and Raman lines of 41 crystals, half of the frequencies were within 1.6% and nine in ten within 7%, soft ones worst, but no intensity was compared with a measurement."}, "notes": ["By symmetry, the optical modes are A1g + Eg + 3T2g, seen in Raman spectra alone; 4T1u, seen in infrared spectra alone; and 2A2u + 2Eu + T1g + 2T2u, seen in neither.", "Only a few kinds of bond are examined in naming a mode's motion, so it may also stretch others.", "The lines are at their harmonic, transverse frequencies. Stability away from Γ wasn't calculated. Intensities are areas, averaged over directions and for a mole of the formula as it's written. A relative one has the largest as 100, and is null where symmetry forbids the line. Only the main shares of the kinetic energy are given.", "The remaining notes are on the crystal's structure and ground state.", "In a wide-gap oxide of Ti, V, Nb, Ta, Mo or W, the gap in r²SCAN is typically 0 to 15% below the measured edge of absorption, by our tests."], "structure": {"origin_choice": 2, "cell": {"a": 9.067}, "sites": [["Na", "16c", 0, 0, 0], ["Mo", "8b", 0.375, 0.375, 0.375], ["O", "32e", 0.2621, 0.2621, 0.2621]], "relaxed_in": "r²SCAN", "starting_structure": "a measured one from the Crystallography Open Database"}, "values": {"infrared_active_lines": 4, "strongest_line_cm-1": 835, "its_intensity_km_per_mol": 2058, "total_intensity_km_per_mol": 2843, "highest_polar_longitudinal_frequency_cm-1": 916, "lines": [{"frequency_cm-1": 121, "symmetry": "T2g", "relative_intensity": null, "raman_active": true, "kinetic_energy": "Mo 69%, O 31%", "motion": "shifts MoO₄ groups"}, {"frequency_cm-1": 127, "symmetry": "T2u", "relative_intensity": null, "raman_active": false, "kinetic_energy": "Na 73%, O 27%"}, {"frequency_cm-1": 177, "symmetry": "T1g", "relative_intensity": null, "raman_active": false, "kinetic_energy": "O 100%", "motion": "turns MoO₄ groups"}, {"frequency_cm-1": 180, "symmetry": "T1u", "relative_intensity": 6, "raman_active": false, "kinetic_energy": "Na 79%, Mo 17%"}, {"frequency_cm-1": 206, "symmetry": "Eu", "relative_intensity": null, "raman_active": false, "kinetic_energy": "Na 99%"}, {"frequency_cm-1": 229, "symmetry": "T1u", "relative_intensity": 20, "raman_active": false, "kinetic_energy": "Na 92%"}, {"frequency_cm-1": 245, "symmetry": "T2u", "relative_intensity": null, "raman_active": false, "kinetic_energy": "O 73%, Na 27%", "motion": "turns MoO₄ groups"}, {"frequency_cm-1": 287, "symmetry": "A2u", "relative_intensity": null, "raman_active": false, "kinetic_energy": "Na 100%"}, {"frequency_cm-1": 309, "symmetry": "Eg", "relative_intensity": null, "raman_active": true, "kinetic_energy": "O 100%", "motion": "bends MoO₄ groups"}, {"frequency_cm-1": 312, "symmetry": "T1u", "relative_intensity": 12, "raman_active": false, "kinetic_energy": "O 80%", "motion": "bends MoO₄ groups"}, {"frequency_cm-1": 378, "symmetry": "Eu", "relative_intensity": null, "raman_active": false, "kinetic_energy": "O 99%", "motion": "bends MoO₄ groups"}, {"frequency_cm-1": 388, "symmetry": "T2g", "relative_intensity": null, "raman_active": true, "kinetic_energy": "O 91%", "motion": "bends MoO₄ groups"}, {"frequency_cm-1": 816, "symmetry": "T2g", "relative_intensity": null, "raman_active": true, "kinetic_energy": "O 78%, Mo 22%", "motion": "stretches Mo–O antisymmetrically"}, {"frequency_cm-1": 835, "symmetry": "T1u", "relative_intensity": 100, "raman_active": false, "kinetic_energy": "O 79%, Mo 21%", "motion": "stretches Mo–O antisymmetrically"}, {"frequency_cm-1": 904, "symmetry": "A2u", "relative_intensity": null, "raman_active": false, "kinetic_energy": "O 100%", "motion": "stretches Mo–O symmetrically"}, {"frequency_cm-1": 910, "symmetry": "A1g", "relative_intensity": null, "raman_active": true, "kinetic_energy": "O 100%", "motion": "stretches Mo–O symmetrically"}]}, "measured": ["The measured highest Raman-active phonon that isn't an LO mode is 888 cm⁻¹, at room temperature, by Raman spectroscopy (Ubaldini et al., Molecules, 2023).", "A measured frequency includes anharmonicity, which a harmonic one leaves out, and a mode that the measurement doesn't see can lie higher."], "ground_state": {"method": "r²SCAN", "program": "dft", "energy_above_hull_meV_per_atom": 0, "magnetic_order": "none"}, "notes_on_the_results": {"notes": ["The Born charges, as means over directions and each element's atoms, are 1.25 for Na, 3.37 for Mo and −1.46 for O. A line's dipole needn't follow from the mean Born charges, since their principal values run from 0.76 to 1.49 for Na and from −2.64 to −0.88 for O. A flat surface's strongest phonon polariton, at which the permittivity is −1, lies at 894 cm⁻¹."]}, "run_times": {"this_property": ["r²SCAN DFPT Γ-point phonons, permittivity and Born charges with their ground state (14 atoms, 4×4×4 k-mesh, further k-points of its own for the field's response): 13 s on 16 vCPUs (AMD EPYC)."]}}